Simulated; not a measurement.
{"formula": "Ag3MnF8", "space_group": "C222", "property": "phonon spectrum", "method": {"name": "harmonic phonons by finite displacements in r²SCAN+U", "program": "Our DFT code for the forces and phonopy 4.13 for the interpolation, with our own scripts for the force constants and sums", "known_error": "In our tests of r²SCAN, 11 of 136 crystals with a measured structure had an imaginary mode, and in 7 crystals whose lowest mode was at 20i to 73i cm⁻¹, VASP's lay within 9 cm⁻¹ of it."}, "notes": ["The force constants are from frozen waves at 6 distinct wavevectors, on a superlattice that is at least 11 Å across. The softest waves were calculated again with more k-points.", "The electrons are smeared by 0.15 eV, which weakens any anomaly that comes from the Fermi surface.", "The zone's boundary is listed only where a wave doubles the cell.", "The forces are those of its calculated ferrimagnetic order at 0 K.", "r²SCAN can invent an imaginary mode in a magnetic metal: in our test it gave a stable ferromagnet (hcp Co) a large one, in two programs.", "The k-points can move a metal's low modes far: in our tests a denser mesh raised one by half in one metal, and made a large imaginary one real in another.", "The dispersion's lines are in the reciprocal axes of the conventional cell, and run from Γ up to the wave that doubles the primitive cell. A point with * is interpolated, which is least sure for the lowest branches, and can make a real mode imaginary.", "A negative frequency is an imaginary one.", "Wavevectors q are in the reciprocal axes of the conventional cell. After ≡ comes the shortest equivalent one.", "The remaining notes are on the crystal's structure and ground state.", "r²SCAN+U can choose the wrong magnetic order, or give one to a crystal that really has none."], "caution": "Some of these results are doubtful; see the notes after them.", "values": {"has_imaginary_modes": true, "most_imaginary_frequency_cm-1": -19, "most_imaginary_at": "q = (1, 0, 0) ≡ (0, 1, 0)", "highest_frequency_cm-1": 632, "optical_frequencies_at_gamma_cm-1": [31, 48, 53, 72, 78, 82, 91, 95, 100, 105, 142, 154, 156, 165, 205, 211, 212, 237, 265, 281, 305, 306, 314, 316, 344, 345, 347, 464, 492, 538, 565, 607, 628], "frequencies_at_zone_boundary_cm-1": {"q = (1, 0, 0) ≡ (0, 1, 0)": [-19, 28, 31, 41, 44, 60, 71, 76, 76, 88, 96, 97, 101, 136, 152, 159, 165, 198, 215, 220, 239, 268, 283, 300, 303, 308, 311, 344, 347, 351, 463, 492, 557, 565, 607, 627], "q = (1/2, 1/2, 1/2)": [8, 32, 34, 36, 57, 58, 79, 83, 87, 104, 113, 117, 125, 136, 139, 145, 159, 196, 211, 216, 226, 268, 271, 300, 301, 312, 312, 343, 346, 348, 461, 507, 546, 563, 605, 621], "q = (0, 0, 1/2)": [9, 23, 30, 40, 50, 61, 82, 85, 99, 100, 102, 107, 119, 135, 141, 144, 163, 208, 208, 208, 235, 290, 296, 296, 297, 315, 324, 324, 338, 347, 465, 497, 539, 566, 599, 621], "q = (1/2, 1/2, 0)": [21, 33, 35, 45, 49, 53, 78, 82, 90, 93, 98, 116, 120, 127, 133, 157, 169, 201, 213, 221, 242, 288, 292, 296, 299, 303, 314, 331, 337, 349, 461, 500, 546, 563, 613, 632], "q = (1, 0, 1/2) ≡ (0, 1, 1/2)": [24, 34, 35, 36, 46, 60, 76, 80, 91, 95, 99, 105, 129, 134, 150, 155, 163, 204, 210, 214, 228, 289, 291, 292, 295, 319, 320, 330, 333, 351, 464, 497, 557, 565, 600, 621]}, "dispersion_cm-1": {"(ζ, 0, 0)": {"ζ = 0": [0, 0, 0, 31, 48, 53, 72, 78, 82, 91, 95, 100, 105, 142, 154, 156, 165, 205, 211, 212, 237, 265, 281, 305, 306, 314, 316, 344, 345, 347, 464, 492, 538, 565, 607, 628], "ζ = 1/2*": [13, 38, 40, 44, 49, 62, 72, 79, 85, 95, 96, 118, 126, 127, 138, 149, 171, 203, 214, 221, 240, 288, 293, 293, 298, 304, 314, 332, 333, 350, 461, 500, 547, 563, 613, 632], "ζ = 1": [-19, 28, 31, 41, 44, 60, 71, 76, 76, 88, 96, 97, 101, 136, 152, 159, 165, 198, 215, 220, 239, 268, 283, 300, 303, 308, 311, 344, 347, 351, 463, 492, 557, 565, 607, 627]}, "(0, ζ, 0)": {"ζ = 0": [0, 0, 0, 31, 48, 53, 72, 78, 82, 91, 95, 100, 105, 142, 154, 156, 165, 205, 211, 212, 237, 265, 281, 305, 306, 314, 316, 344, 345, 347, 464, 492, 538, 565, 607, 628], "ζ = 1/2*": [-13, 15, 31, 44, 52, 54, 62, 74, 78, 91, 93, 100, 103, 147, 151, 155, 164, 201, 212, 216, 238, 267, 281, 303, 304, 313, 313, 344, 348, 348, 463, 492, 548, 566, 607, 628], "ζ = 1": [-19, 28, 31, 41, 44, 60, 71, 76, 76, 88, 96, 97, 101, 136, 152, 159, 165, 198, 215, 220, 239, 268, 283, 300, 303, 308, 311, 344, 347, 351, 463, 492, 557, 565, 607, 627]}, "(0, 0, ζ)": {"ζ = 0": [0, 0, 0, 31, 48, 53, 72, 78, 82, 91, 95, 100, 105, 142, 154, 156, 165, 205, 211, 212, 237, 265, 281, 305, 306, 314, 316, 344, 345, 347, 464, 492, 538, 565, 607, 628], "ζ = 1/4*": [10, 14, 33, 36, 52, 55, 67, 81, 92, 96, 100, 105, 114, 131, 150, 155, 162, 206, 210, 211, 235, 275, 286, 302, 302, 314, 321, 336, 342, 347, 464, 494, 539, 565, 603, 625], "ζ = 1/2": [9, 23, 30, 40, 50, 61, 82, 85, 99, 100, 102, 107, 119, 135, 141, 144, 163, 208, 208, 208, 235, 290, 296, 296, 297, 315, 324, 324, 338, 347, 465, 497, 539, 566, 599, 621]}}, "density_of_states": {"bin_width_cm-1": 40, "percent_of_modes": [9, 11, 14, 11, 3, 11, 3, 14, 8, 0, 0, 3, 3, 3, 3, 6], "percent_imaginary": 0.2}, "mean_frequency_cm-1": null, "zero_point_energy_meV_per_atom": null, "vibrational_entropy_J_per_K_mol_atoms": null, "isochoric_heat_capacity_J_per_K_mol_atoms": null}, "structure": {"cell": {"a": 5.555, "b": 10.588, "c": 6.802}, "sites": [["Ag", "2a", 0, 0, 0], ["Ag", "4k", 0.25, 0.25, 0.7555], ["Mn", "2d", 0, 0, 0.5], ["F", "4g", 0, 0.2033, 0], ["F", "4h", 0, 0.174, 0.5], ["F", "8l", 0.2271, 0.0059, 0.6901]], "relaxed_in": "r²SCAN+U (U = 1.7 eV on Mn)", "starting_structure": "a calculated one from the Alexandria database"}, "ground_state": {"method": "r²SCAN+U", "program": "our DFT code", "energy_above_hull_meV_per_atom": 75, "magnetic_order": "ferrimagnetic"}, "notes_on_the_results": {"notes": ["There are imaginary modes at 1 of the 6 wavevectors that were calculated. The lowest calculated mode is 19i cm⁻¹ at the zone-boundary point q = (1, 0, 0) ≡ (0, 1, 0). It has 78% of its kinetic energy on Ag and 21% on F. Ag moves furthest. So the crystal, as calculated, would probably distort at 0 K, unless zero-point motion prevents it. Heat can make such a structure stable, which harmonic phonons can't show.", "The sums over the modes don't count as values, since they need every mode to be real. With every imaginary mode, which is 0.2% of all, taken as a real one of the same size, the sums over the zone give a mean frequency of 235 cm⁻¹, a zero-point energy of 43.8 meV per atom, and at 298 K an entropy of 32.3 and a heat capacity of 21.7 J/(K·mol of atoms). The lowest gap in the spectrum runs from 171 to 196 cm⁻¹.", "It's calculated as a metal, without LO–TO splitting, so if the real crystal has a gap, the top of each band of modes may be too low.", "The remaining notes are on the crystal's structure and ground state.", "The crystal lies 75 meV per atom above another structure of this formula, one built by analogy with a form of Cd₃MnF₈, in space group R-3.", "The crystal comes out as a metal with its U, which suits insulators: a U favours moments, and an order of charges or orbitals that would open a gap can be missed."]}, "run_times": {"this_property": ["Our DFT code, r²SCAN+U single point, 133 runs (spin-polarised): from 32 s (12 atoms, 384 k-points) to 8.3 min (24 atoms, 360 k-points) on 16 vCPUs, summing to 6.7 h.", "phonopy, phonon spectrum and thermal properties from given force constants (12 atoms): 2 s on 4 vCPUs (AMD EPYC).", "phonopy, phonon density of states from given force constants (12 atoms): 2 s on 4 vCPUs (AMD EPYC).", "phonopy, phonon dispersion from given force constants (12 atoms): 1 s on 4 vCPUs (AMD EPYC).", "Together these used 108 vCPU-hours."]}}